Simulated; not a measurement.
{"formula": "AgZnNiF6", "space_group": "C2/c", "property": "band gap and magnetic moments under pressure", "method": {"name": "r²SCAN+U (U = 2.4 eV on Ni), from cells of slightly less and more volume with the shape and atoms relaxed, at 0 K", "program": "dft", "known_error": "In our tests of r²SCAN on nine mostly stiff crystals without moments, the gap's dE/d ln V was on average 1.0 eV from the measured one and its dE/dP 7 meV per GPa, though a soft crystal's error per GPa can be many times that, and those tests say nothing of a magnet's slopes."}, "notes": ["The remaining notes are on the crystal's structure and ground state.", "r²SCAN+U can choose the wrong magnetic order, or give one to a crystal that really has none."], "caution": "The crystal's structure or ground state is in some doubt; see the notes after the results.", "structure": {"cell": {"a": 5.152, "b": 9.213, "c": 9.528, "beta": 91.56}, "sites": [["Ag", "4a", 0, 0, 0], ["Zn", "4e", 0, 0.3167, 0.25], ["Ni", "4e", 0, 0.6482, 0.25], ["F", "8f", 0.1596, 0.4864, 0.363], ["F", "8f", 0.1832, 0.1534, 0.3682], ["F", "8f", 0.1872, 0.2013, 0.8585]], "relaxed_in": "r²SCAN+U (U = 2.4 eV on Ni)", "starting_structure": "a calculated one from the Alexandria database"}, "values": {"gap_slope_with_pressure_meV_per_GPa": -31.0, "gap_slope_with_log_volume_eV": 2.28, "least_direct_gap_slope_with_log_volume_eV": 2.4, "log_moment_slope_with_log_volume": 0.02, "hydrostatic_bulk_modulus_GPa": 73.5}, "ground_state": {"method": "r²SCAN+U", "program": "dft", "energy_above_hull_meV_per_atom": 32, "band_gap_eV": 0.64, "magnetic_order": "ferrimagnetic", "kind_of_order_is_decided_in_this_method": false}, "notes_on_the_results": {"notes": ["With 2% less and more volume (steps of 0.02 in ln V), and the shape and atoms relaxed, in the same magnetic order, the pressure changes by +1.56 and −1.38 GPa, which is a bulk modulus of 73.5 GPa. Each 1% of volume changes a by 0.10%, b by 0.20% and c by 0.70%, and the angles too.", "The r²SCAN+U gap changes by −45 meV when squeezed and by +46 meV when stretched, so dE/d ln V is 2.28 eV and dE/dP is −31.0 meV per GPa.", "The least direct gap changes by −47 meV when squeezed and by +49 meV when stretched, so its dE/d ln V is 2.40 eV and its dE/dP is −32.7 meV per GPa.", "The integral of the spin density's size, which is 0.31 μB per atom, changes by −0.06% when squeezed and by +0.03% when stretched, so d ln m/d ln V is 0.02. The net moment doesn't change.", "The remaining notes are on the crystal's structure and ground state.", "The crystal's relaxation began in space group P-31c with 18 atoms in the primitive cell, and didn't keep that symmetry.", "The magnetic order is undecided, since the lowest states are too close to rank with confidence.", "The gap depends on the order: in r²SCAN+U and on the same k-points, another state, with opposed spins and no net moment, has a gap that is 0.15 eV wider.", "The crystal has moments on Ag, which has no U, and in our tests on such compounds the gap in r²SCAN+U was typically a third of HSE06's."]}, "run_times": {"this_property": ["r²SCAN+U relaxation in a fixed cell, 9 runs (36 atoms, 90 k-points, spin-polarised): from 74 s (2 steps) to 3.1 min (5 steps) on 16 vCPUs (AMD EPYC), summing to 19 min.", "r²SCAN+U single point, 3 runs (18 atoms, 160 k-points, spin-polarised): 17 to 20 s each on 16 vCPUs (AMD EPYC), summing to 55 s.", "r²SCAN+U single point with band energies, 3 runs (18 atoms, 160 k-points, bands at 60 k-points, spin-polarised): 24 to 29 s each on 16 vCPUs (AMD EPYC), summing to 80 s.", "Together these used 5.8 vCPU-hours."]}}